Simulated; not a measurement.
{"formula": "Ni2PdTe4", "space_group": "Fd-3m", "property": "band gap", "method": {"name": "HSE06, without phonons or spin–orbit coupling", "program": "dft", "known_error": "In our tests HSE06 left no gap in two magnets that are measured to have one of about 1 eV or more."}, "notes": ["The calculation keeps the crystal's symmetry, so it could miss a gap that needs orbitals or charges to order, or atoms to pair."], "caution": "The crystal's structure or ground state is in some doubt; see the notes after the results.", "values": {"band_gap_eV": 0.0, "sizes_of_the_largest_moments_within_atomic_spheres_μB": {"Ni": 0.68, "Pd": 0.17}}, "structure": {"origin_choice": 2, "cell": {"a": 10.877}, "sites": [["Ni", "16c", 0, 0, 0], ["Pd", "8b", 0.375, 0.375, 0.375], ["Te", "32e", 0.237, 0.237, 0.237]], "relaxed_in": "r²SCAN", "starting_structure": "a calculated one from the Alexandria database"}, "ground_state": {"method": "r²SCAN", "program": "dft", "energy_above_hull_meV_per_atom": 0, "band_gap_eV": 0.0, "band_gap_with_spin_orbit_eV": 0.0, "magnetic_order": "ferromagnetic"}, "notes_on_the_results": {"notes": ["Neither spin has a gap at the Fermi level in HSE06.", "The remaining notes are on the crystal's structure and ground state.", "DFT often gives a metal weak moments that the real one lacks, so this one's may not be real."]}, "run_times": {"this_property": ["HSE06 single point with band energies (14 atoms, 4×4×4 k-mesh, bands at 3 k-points, spin-polarised): 2.5 min on 16 vCPUs (AMD EPYC).", "HSE06 single point with band energies (14 atoms, 4×4×4 k-mesh, bands at 3 k-points, spin-polarised): 90 s on 32 vCPUs (AMD EPYC).", "PBEsol+U single point, 6 runs (14 atoms, 2×2×2 k-mesh, spin-polarised): 8 to 16 s each on 4 vCPUs (AMD EPYC), summing to 73 s.", "PBEsol+U search for the lowest filling of the orbitals (14 atoms, 2×2×2 k-mesh, spin-polarised, light settings): 18 s on 4 vCPUs (AMD EPYC).", "Together these used 94 vCPU-minutes."]}}